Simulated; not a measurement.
{"film": "amorphous InGaZnO₄ of low density (5.24 g/cm³)", "defect": "one added H", "method": "Plane-wave PAW DFT in VASP 6.6.1, with the potentials In_d, Ga_d_GW, Zn, O and H, at 450 eV, in a periodic amorphous cell of about 72 metal atoms, made self-consistent at the one k-point (¼, ¼, ¼). Each run begins with a rough one in PBEsol, which in a charged cell gives a BRMIX warning, as it starts from neutral atoms. Every run is a single point at a structure that r²SCAN relaxed in our DFT code, in a cell that a learned potential had quenched. A defect's structure is a minimum from a search about one site. It needn't be the lowest there, nor its charge the stable one. The cell has one defect for about 100 O, and a uniform background cancels any charge. Its O are matched to the perfect film's by the least movement, which also names any vacant site, and a distance from the defect is from the nearest of that site and its H. r²SCAN and LAK are meta-GGAs, and HSE06 is a screened hybrid. A quadrupole coupling, as NMR sees it, is C_Q = eQV_zz/h, where V_zz is the largest principal value in size of the electric field gradient at the nucleus, with the atoms at rest and no spin. η is that tensor's asymmetry, from 0 to 1, and near 1 the sign of C_Q means little. Q is 2.85783 for ²H, −25.58 for ¹⁷O, 772 for ¹¹⁵In, 107 for ⁷¹Ga and 122 for ⁶⁷Zn, in mb (Pyykkö, Mol. Phys. 116, 1328, 2018), the last good to 8%. The cores are frozen, so their polarisation is left out. The atoms described are any H, any hydroxyl's O, the nearest metal to any H on metal and, where electrons are trapped, the nearby metal or pair of metals whose spheres gain most s electrons in r²SCAN. Beside an H, those must also match the metals that hold the electrons in our DFT code. If that leaves no O or no metal, the most changed one is added, which is that within 4 Å whose 1s level the defect moves most, up or down. In, Ga and Zn count as bonded to O within 2.65, 2.35 and 2.5 Å, and to H within 2.45, 2.2 and 2.25, and H to O within 1.3.", "film's_making": "The film is modelled by 8 cubic, periodic and stoichiometric cells of 168 atoms, with no surface and no hydrogen of their own. A learned potential cooled each from a melt, at 10 K/ps from 1,900 to 700 K, in a swollen box that it then released, which left it less dense, with wider voids. r²SCAN relaxed the cells to zero pressure, though a cube keeps a shear stress of about 1 GPa, and aged them: it put a vacancy (neutral, and +2) or a proton at each O, or a hydride beside each metal atom, relaxed, undid that and relaxed again, and kept any form that was over 0.04 eV lower with no O–O or metal–metal bond. A wider search can still find lower ones. A sputtered or ALD film isn't made so, and its structure may differ.", "known_errors": "Against PySCF's r²SCAN with all electrons in 11 small molecules, the gradients at In, Ga and Zn were on average 10 to 12% too small with the usual potentials, and 2 to 4% with semicore ones, which free the next s and p shells. With either they were about 4% too small at O, and 3% too large at H. In four cells of amorphous InGaZnO₄, semicore potentials raised In's by 10%, Ga's by 9% and Zn's by 4%. No value here is corrected for that. In five defects' cells with the usual potentials, a cutoff of 600 eV or four k-points moved an element's in r²SCAN by under 1% on average. No larger cell was tried, and no second code has repeated a film.", "lab_check": "Against seven measured couplings of Zn, Ga and O in crystalline oxides and hydroxides, r²SCAN's median miss was 20%, which misses our bar of 15%, LAK's 20% and HSE06's 18%. r²SCAN's were 20 to 26% too small at three Ga, 43% at the one Zn, and up to 17% too large at three O. With semicore potentials, which we tried afterwards, its median miss was 18%. We found none at In or H, or in a film.", "series": "Quadrupole couplings: added H atoms in amorphous InGaZnO₄ of low density (5.24 g/cm³)", "cell": {"name": "cell 5, site 151", "atoms_with_no_defect": "In24 Ga24 Zn24 O96", "side_Å": 13.19, "film's_density_g/cm³": 5.24}, "charge": "−1", "hydrogen_is": "H on metal", "atoms_within_4_Å_of_the_defect_or_described_below,_by_their_numbers_in_this_cell,_xyz_in_Å": "H 168: 0.00 0.00 0.00; Ga 25: 0.51 0.70 -1.40; In 23: -0.70 0.31 1.80; O 151: 2.30 0.62 -0.70; O 111: -1.29 0.24 -2.13; O 79: -0.03 -1.71 1.93; O 74: -2.54 0.43 0.67; O 96: 1.41 0.65 2.37; O 76: 0.10 2.50 -1.39; Ga 47: -0.08 -2.89 0.56; Ga 42: 2.76 0.93 1.03; O 160: -0.99 -2.76 -1.03; Ga 29: -2.84 0.55 -1.18; O 81: -0.81 2.51 1.74; O 137: 0.85 -0.08 -3.21; O 102: 1.73 -2.88 -0.02; In 15: -0.68 -1.78 -2.80; In 22: 1.89 -1.46 2.97; In 18: -1.52 3.53 -0.62; O 158: 2.15 3.06 1.07", "about_this_form": ["This form came from a search for H on metal, which usually isn't the lowest at this charge: in r²SCAN a hydroxyl beside a metal–metal bond is often lower."], "nuclei": [{"nucleus": "²H of atom 168", "is": "an H on metal", "neighbours_(and_how_many_O_each_metal_has)": "Ga at 1.65 Å (4 O), In at 1.96 Å (5 O); nearest O at 2.48 and 2.50 Å", "C_Q_MHz": {"r²SCAN": 0.08, "LAK": 0.083, "HSE06": 0.082}, "η": {"r²SCAN": 0.11, "LAK": 0.1, "HSE06": 0.12}}, {"nucleus": "¹⁷O of atom 151", "is": "the most changed O within 4 Å", "neighbours_(and_how_many_O_each_metal_has)": "Ga at 1.82 Å (5 O), Ga at 1.92 Å (4 O), Zn at 1.97 Å (4 O)", "from_the_defect_Å": 2.48, "in_the_perfect_film": "Ga at 1.84 Å (4 O), Ga at 1.84 Å (5 O), Zn at 2.04 Å (4 O)", "moved_from_there_Å": 0.14, "in_the_perfect_film_in_r²SCAN": {"C_Q_MHz": 5.55, "η": 0.9}, "C_Q_MHz": {"r²SCAN": 5.34, "LAK": 4.97, "HSE06": 5.53}, "η": {"r²SCAN": 0.91, "LAK": 0.96, "HSE06": 0.92}}, {"nucleus": "⁷¹Ga of atom 25", "is": "the nearest metal to an H on metal", "neighbours": "O at 1.85, 1.92, 1.99 and 2.00 Å; H at 1.65 Å; nearest metal In at 3.08 Å", "from_the_defect_Å": 1.65, "in_the_perfect_film": "O at 1.81, 1.84, 1.85 and 1.91 Å; nearest metal Zn at 2.95 Å", "moved_from_there_Å": 0.25, "in_the_perfect_film_in_r²SCAN": {"C_Q_MHz": 18.3, "η": 0.18}, "C_Q_MHz": {"r²SCAN": -7.3, "LAK": -7.2, "HSE06": -7.7}, "η": {"r²SCAN": 0.85, "LAK": 0.85, "HSE06": 0.79}}], "other_atoms_within_4_Å": {"columns": "the atom (and its neighbours), its distance from the defect in Å, C_Q in MHz in the perfect film in r²SCAN, the same here in r²SCAN, LAK and HSE06, and η here in r²SCAN", "rows": ["In 23 (5 O and 1 H, was 5 O) 1.96 184 110 107 116 0.91", "O 111 (In2Ga2, was InGa2) 2.50 4.05 -2.02 -1.91 -2.11 0.39", "O 79 (In2Ga) 2.58 5.60 5.41 5.02 5.59 0.55", "O 74 (InGa2) 2.66 5.44 5.36 4.89 5.61 0.35", "O 96 (In2GaZn) 2.84 2.41 2.18 2.12 2.20 0.65", "O 76 (In2Ga) 2.86 -4.12 4.30 3.93 4.57 0.74", "Ga 47 (4 O) 2.94 -21.6 -20.1 -20.2 -21.0 0.33", "Ga 42 (5 O) 3.09 11.7 17.2 17.6 18.0 0.62", "O 160 (InGaZn) 3.10 -4.18 5.13 4.72 5.38 0.86", "Ga 29 (4 O) 3.12 13.4 -11.6 -11.5 -12.1 0.47", "O 81 (InGaZn, was In2GaZn) 3.16 2.84 3.29 3.07 3.41 0.21", "O 137 (In2Ga2) 3.32 3.49 -2.95 -2.81 -3.00 0.38", "O 102 (InGa2) 3.35 3.04 3.28 3.01 3.38 0.38", "In 15 (6 O) 3.38 -270 -245 -245 -258 0.28", "In 22 (5 O) 3.81 206 193 193 201 0.90", "In 18 (5 O, was 6 O) 3.89 -250 -255 -255 -266 0.60", "O 158 (In2GaZn) 3.89 -1.86 -1.70 -1.64 -1.67 0.28"]}, "run_times": ["r²SCAN ground state, with core levels and field gradients, in VASP, 2 runs (168 to 169 atoms): 612 to 764 s each on 16 vCPUs (AMD EPYC, Intel Xeon).", "LAK ground state, with core levels and field gradients, in VASP (169 atoms): 1,228 s on 16 vCPUs (AMD EPYC).", "HSE06 ground state, with core levels and field gradients, in VASP (169 atoms): 4,189 s on 16 vCPUs (AMD EPYC)."]}